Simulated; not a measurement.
{"formula": "SrF2", "space_group": "Fm-3m", "property": "large polarons", "method": {"name": "r²SCAN, by Fröhlich's model and Feynman's solution of it, from the band masses, the Born charges and the vibrations at Γ", "program": "dft", "known_error": "In our tests on six simple semiconductors and halides, the electrons' coupling lay within 20% of the value that follows from measurements in five (listed by Devreese, arXiv:cond-mat/0004497) and was half of it in CuCl (whose measured phonon we took from memory), and holes, edges of d or f bands and compounds of Pb, Bi or Po weren't tested."}, "notes": ["Masses are in electron masses, at the polar phonons' energy from each band edge, and α is the Fröhlich coupling. The model leaves out short-range forces, which can trap a carrier whatever its α.", "The remaining notes are on the crystal's structure and ground state.", "The gap of a halide in r²SCAN is typically 25 to 35% too narrow, by our tests."], "structure": {"cell": {"a": 5.791}, "sites": [["Sr", "4a", 0, 0, 0], ["F", "8c", 0.25, 0.25, 0.25]], "relaxed_in": "r²SCAN", "starting_structure": "a measured one from the Crystallography Open Database"}, "values": {"electron_frohlich_coupling": 3.82, "electron_polaron_binding_meV": 194, "electron_polaron_mass_m_e": 1.3, "hole_frohlich_coupling": 9.52, "hole_polaron_binding_meV": null, "hole_polaron_mass_m_e": null, "mean_longitudinal_polar_phonon_meV": 48}, "ground_state": {"method": "r²SCAN", "program": "dft", "energy_above_hull_meV_per_atom": 0, "magnetic_order": "none"}, "notes_on_the_results": {"notes": ["ε∞ is 2.16 and ε₀ is 6.64, and 1/ε∞ − 1/ε₀, as a mean over directions, is 0.313. The longitudinal polar modes that screen most lie at about 48 meV.", "Electrons, at Γ: the conductivity mass is 0.53, and α uses ⟨√m⟩² = 0.53. Summed over the polar modes, α is 3.82, and with a mean phonon of 48 meV the length √(ħ/2mω) is 12.2 Å. The polaron is bound by 194 meV, and its mass is 1.3.", "Holes, at X: the conductivity mass is 2.3, and α uses ⟨√m⟩² = 3.3. Summed over the polar modes, α is 9.52, and with a mean phonon of 48 meV the length √(ħ/2mω) is 4.9 Å. The polaron is bound by 601 meV, and its mass is 1100. With the band's anisotropy, the coupling is taken to add to the polaron's mass as α = 13.51 would in a round band. By direction and band, the masses run from about 0.94 to 9.3 or more, so one mass stands for them only roughly. The polaron's binding and mass count as no value, since so strongly coupled a carrier may well trap itself and hop, which a large polaron's model doesn't describe. Another valley, 0.07 eV further from the gap, is left out."]}, "run_times": {"this_property": ["r²SCAN DFPT Γ-point phonons, permittivity and Born charges with their ground state (3 atoms, 6×6×6 k-mesh): 10 s on 4 vCPUs (Intel Xeon).", "r²SCAN single point with band energies, 5 runs (3 atoms, 6×6×6 k-mesh): from 2 s (bands at 49 k-points) to 4 s (bands at 9 k-points) on 4 vCPUs, summing to 14 s.", "Together these used 96 vCPU-seconds."]}}